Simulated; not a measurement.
{"formula": "AgGaS2", "space_group": "I-42d", "property": "point defect", "of": {"defect": "interstitial S"}, "method": {"name": "DD-RSH-CAM supercell at one k-point, with the atoms relaxed from where r²SCAN left them after a search in PBEsol, and corrected for its size, with r²SCAN's changes of energy in a larger supercell of 96 atoms", "program": "VASP 6.6.1, with our DFT code for the band gap and the permittivities, and pydefect 0.10.1 for the correction", "known_error": "This sort of defect wasn't checked systematically, but donors' levels deeper than 0.1 eV were 0.4 eV from measured ones on average, and anion vacancies' 0.2 eV; those tests had no larger supercell and no relaxation in the hybrid."}, "notes": ["Charges from +2 to −2 were calculated, in a supercell of 48 atoms whose images lie 10.5 Å apart. There, at one mean-value k-point, away from Γ, VASP relaxed 50 defect structures with PBEsol, and then, with r²SCAN, the best at each charge that the defect held. A relaxation stops, often at its first step in the second functional, once it is predicted to gain under 4 meV more in the first or 8 meV in the second, and that gain is counted. One that runs out of steps may have up to 50 meV left. The size correction (after Kumagai and Oba) uses a static permittivity of 9.0 to 9.1 by axis.", "Each charge's spin was chosen in PBEsol, at a k-point that splits degenerate levels, so a higher one may be the true one. Only its likeliest places were calculated, so a lower one may have been missed. Only the nearest neighbours are listed, so longer bonds may be left out.", "The remaining notes are on the crystal's structure and ground state.", "r²SCAN puts Cu's and Ag's filled d levels too high, so such a compound's gap is typically 0.6 to 1.1 eV too narrow, and can close."], "values": {"host_band_gap_eV": 2.83, "stable_charges": [1, 0], "transition_levels": [{"charges": "+1/0", "above_valence_band_eV": 0.69, "below_conduction_band_eV": 2.14}], "capture_of_a_carrier": {"charge_before": 1, "captures": "electron", "zero_phonon_line_eV": 2.14, "relaxation_energy_eV": 0.39, "mean_phonon_energy_meV": 44, "huang_rhys_factor": 8.8, "classical_barrier_to_nonradiative_capture_eV": 1.99, "emission_peak_if_radiative_eV": 1.75, "emission_width_at_300_K_eV": 0.37}}, "structure": {"cell": {"a": 5.756, "c": 10.392}, "sites": [["Ag", "4a", 0, 0, 0], ["Ga", "4b", 0, 0, 0.5], ["S", "8d", 0.2893, 0.25, 0.125]], "relaxed_in": "r²SCAN", "starting_structure": "a calculated one from the Materials Project"}, "ground_state": {"method": "r²SCAN", "program": "our DFT code", "energy_above_hull_meV_per_atom": 0, "magnetic_order": "none"}, "notes_on_the_results": {"notes": ["VASP then relaxed the perfect cell and six of the defect's structures in DD-RSH-CAM, on the same lattice. The perfect cell's atoms moved by up to 0.02 Å, which gained 0.04 eV, and the defect's structures were given the same moves beforehand. The valence-band top is the perfect cell's highest level, moved by r²SCAN's step from its k-point to the true top. The gap of 2.83 eV is DD-RSH-CAM's by our DFT code on r²SCAN's structure, plus the 0.04 eV by which relaxing widened it at the cell's k-point. DD-RSH-CAM's share of exact exchange falls from 100% at short range to 16% at long range, which is the inverse of the crystal's electronic permittivity, and is half way between at 0.4 Å.", "With r²SCAN, VASP also relaxed the states that are stable or nearly so in a larger supercell, of 96 atoms whose images lie 13.2 Å apart, and corrected them likewise. That changed their energies by +0.03 eV at +2, +0.02 eV at +1, +0.01 eV at 0 and +0.12 eV at −2. DD-RSH-CAM wasn't run in that cell, and its energies at those charges are given the same changes.", "As the Fermi level rises through the gap, the defect's charge goes from +1 to 0. (+1/0) lies 0.69 eV above the valence-band top and 2.14 eV below the conduction-band bottom. No negative state was found to be stable in the gap (though the crossing (0/−2) lies only 0.08 eV inside the conduction band).", "Counting from the valence-band top, the study from r²SCAN's energies, in HSE06's gap of 2.2 eV, has (+1/0) at 0.50 eV. That puts (+1/0) 1.75 eV below HSE06's conduction-band bottom.", "At a charge of 0, it has 1 S at 2.01 Å and 1 Ga at 2.25 Å, and one S atom has moved 1.0 Å away from it. At a charge of +1, with one unpaired electron and 65% of the atoms' spin on two S, it has 1 S at 1.94 Å and 1 Ga at 2.34 Å, and one S atom has moved 1.0 Å away from it.", "At a charge of −2 it can rearrange, but the best such structure that was found misses being stable by 0.16 eV where it comes nearest: it has 2 Ga at 2.30 to 2.34 Å and 2 Ag at 2.39 to 2.65 Å, and one S atom has moved 1.3 Å away from it.", "The defect's own relaxation in DD-RSH-CAM gained 0.11 eV at +2, 0.07 eV at +1, 0.02 eV at 0, 0.05 eV at −1 and 0.10 eV at −2.", "At a charge of +1 the defect can capture an electron from the conduction-band bottom, which frees 2.14 eV. The atoms then move, by 3.3 amu^½ Å in mass-weighted distance, and give 0.39 eV to phonons, so the emission peaks at 1.75 eV. Of that relaxation, 0.10 eV is the correction for the cell's size, mostly for the ions' polarisation beyond it. The motion and its forces are only those within the cell. By the forces that set off that motion, the phonons' mean energy is 44 meV, and so the Huang–Rhys factor is 8.8. That makes the band 0.31 eV wide at half its height in the cold, and 0.37 eV at 300 K. The two states' parabolas cross 2.0 eV up, which is the classical barrier to capture without light. Any error in DD-RSH-CAM's gap passes into these energies. Stiff modes rule the phonons' mean energy, so the Huang–Rhys factor is a lower bound. This hybrid's light wasn't checked against measurement.", "The remaining notes are on the crystal's structure and ground state.", "The crystal's relaxation began in space group Cc with 8 atoms in the primitive cell, and ended within 0.03 Å of the higher symmetry of space group I-42d."]}, "run_times": {"this_property": ["Our DFT code, r²SCAN DFPT permittivity and Born charges with their ground state (8 atoms, 100 k-points, further k-points of its own for the field's response): 32 s on 16 vCPUs (AMD EPYC).", "Our DFT code, RPA@r²SCAN dielectric matrix at one q-point with its ground state (8 atoms, 4 k-points, 718 empty bands, 150 eV screening cutoff): 19 s on 16 vCPUs (AMD EPYC).", "Our DFT code, DD-RSH-CAM single point (8 atoms, 60 k-points): 56 s on 16 vCPUs (AMD EPYC).", "Our DFT code, DD-RSH-CAM's screened stand-in single point with band energies (8 atoms, 60 k-points, bands at 5 k-points): 2.3 min on 16 vCPUs (AMD EPYC).", "Our DFT code, r²SCAN single point, 2 runs (8 atoms): 5 s (60 k-points) and 11 s (245 k-points) on 4 vCPUs (AMD EPYC).", "Our DFT code, HSE06 single point with band energies (8 atoms, 60 k-points, bands at 5 k-points): 75 s on 16 vCPUs (AMD EPYC).", "Our DFT code, r²SCAN single point with band energies (8 atoms, 5×5×5 k-mesh, bands at 4 k-points): 12 s on 4 vCPUs (AMD EPYC).", "Our DFT code, r²SCAN DFPT Γ-point phonons, permittivity and Born charges with their ground state (8 atoms, 100 k-points, further k-points of its own for the field's response): 51 s on 16 vCPUs (AMD EPYC).", "pydefect, finite-size charge corrections, 54 runs: 2 to 4 s each on 4 vCPUs, summing to 2.3 min.", "Its runs, timed or not, include those on the perfect crystal, and the semilocal search for the defect's structures."]}}